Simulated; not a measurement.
{"formula": "MgHfAu2", "space_group": "Fm-3m", "property": "optical response and colour of a metal", "method": {"name": "r²SCAN", "program": "dft", "known_error": "In our tests on 21 metals, its reflectance near 633 nm missed the measured one by 4 percentage points in the median, but by 19 to 28 in copper, TiN and AuAl₂, and in an earlier test by 38 in VN."}, "notes": ["The spectrum is that of independent particles, without local fields or spin–orbit coupling. The free electrons' damping isn't calculated, but taken as 0.1 eV. The transitions between bands are smeared by 0.1 eV, and their lifetimes, which would smooth peaks and dips, are left out.", "A reflectance is a flat surface's at normal incidence, and the colour is that of its mirror reflection in daylight. They and ε are means over polarisations. The film is free-standing and has that mean ε, and the sunlight is AM1.5G. The sphere is far smaller than the wavelength, and a value for a range is a mean over photon energy. The dip is the lowest clear local minimum from 390 to 750 nm, and its place is only rough.", "r²SCAN puts the filled d bands of Au too high, so any transitions from them begin too low, in a true metal by some tenths of an eV.", "The lowest plasmon is taken as the first energy at which ε₁ rises through zero with an ε₂ under 2, or under 5 if that zero is sharp. The strongest peak of energy loss can lie far higher. Over 8 eV ε₁ often grazes zero, so the plasmon can be many eV wide, and another zero could have counted. Its energy hasn't been tested against measurement."], "structure": {"cell": {"a": 6.649}, "sites": [["Mg", "4a", 0, 0, 0], ["Hf", "4b", 0.5, 0.5, 0.5], ["Au", "8c", 0.25, 0.25, 0.25]], "relaxed_in": "r²SCAN", "starting_structure": "a calculated one from the Alexandria database"}, "values": {"unscreened_plasma_energy_of_free_electrons_eV": 6.08, "lowest_plasmon_eV": 12.04, "interband_onset_eV": null, "reflectance_percent": {"450 nm": 31, "550 nm": 41, "633 nm": 56, "650 nm": 59}, "permittivity_at_633_nm": {"ε1": -5.1, "ε2": 8.1}, "dip_in_reflectance": {"wavelength_nm": 440, "reflectance_percent": 30}, "interband_ε2": {"0.5 eV": 37, "0.75 eV": 34, "1 eV": 28, "1.25 eV": 21, "1.5 eV": 10, "2 eV": 7.5, "3 eV": 8.0, "5 eV": 6.8}, "plasmonic_quality_−ε1/ε2_at_633_nm": 0.63, "colour_CIELAB": {"L*": 72, "a*": 5, "b*": 14, "C*": 15}, "sunlight_absorbed_by_an_opaque_piece_percent": 38, "daylight_through_a_10_nm_film_percent": 47, "absorption_of_a_small_sphere_in_water_um2_per_um3": {"400 to 700 nm": 25, "700 to 1350 nm": 5.7}, "mean_interband_ε2_from_800_to_2500_nm": 25}, "ground_state": {"method": "r²SCAN", "program": "dft", "energy_above_hull_meV_per_atom": 2, "magnetic_order": "none"}, "notes_on_the_results": {"notes": ["The mean ε₁ first rises through zero at 2.54 eV, but with an ε₂ of 7.6 that is too damped to count as a plasmon. The lowest zero that is sharp, or has little loss, is the plasmon at 12.04 eV.", "Up to 8 eV, the mean ε₂ of the transitions between bands has local peaks of 14 at 3.6 eV and 9.0 at 6.7 eV. It is already over 1 at 0.3 eV, the lowest energy that is looked at, so no onset is given. A clear window, in which it stays under 1 just above the plasmon, is looked for only where the plasmon lies under 5 eV.", "Between 0.5 and 5 eV, a small sphere of it in water absorbs with its most prominent peak at 2.56 eV, where its cross-section for each volume is 30 μm² per μm³ and ε is 0.17 + 7.4i. By 5 eV that cross-section has risen further, to 58. The sphere's plasmon needs ε₁ near −3.5 and a small ε₂."]}, "run_times": {"this_property": ["r²SCAN single point with independent-particle optics (4 atoms, 9×9×9 k-mesh, 66 bands, k·p interpolation between the k-points): 24 s on 4 vCPUs (AMD EPYC)."]}}